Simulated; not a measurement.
{"formula": "Sr3CdF8", "space_group": "I4/mmm", "property": "relaxed structure and formation energy", "method": {"name": "r²SCAN", "program": "dft", "known_error": "On oxides and halides in our tests, it missed measured formation enthalpies by 0.07 eV per atom and volumes by 1% on average. Its competing phases and elements may have used any of our builds. Put on one zero, their energies agreed within 0.13 meV per atom in nine of ten, but about one magnetic run in fifty ended in another state."}, "notes": ["A learned potential took the relaxation's first steps, and DFT finished it. No distortion of lower symmetry was looked for, except any that an order of spins or orbitals brings, so the crystal may be unstable against one.", "The hull is built from a list of measured and predicted phases of these elements, in the same method. Most of those were relaxed by a learned potential and then loosely by DFT, which in a few left the potential's cell as it was.", "A label such as Sr1 counts that element's sites, in the structure's order.", "The formation energy is relative to fcc Sr (ferromagnetic in r²SCAN, unlike the real metal; the moments lower that metal by about 8 meV per Sr atom), hcp Cd and F₂ molecules.", "Our list of phases has no other structure of this formula, so none was compared.", "The gap of a halide in r²SCAN is typically 25 to 35% too narrow, by our tests."], "structure": {"cell": {"a": 5.693, "c": 11.364}, "sites": [["Sr", "2a", 0, 0, 0], ["Sr", "4d", 0, 0.5, 0.25], ["Cd", "2b", 0, 0, 0.5], ["F", "16m", 0.2419, 0.2419, 0.3785]], "relaxed_in": "r²SCAN", "before_relaxation": {"source": "a calculated one from the Alexandria database", "space_group": "I4/mmm", "cell": {"a": 5.767, "c": 11.523}, "sites": [["Sr", "2a", 0, 0, 0], ["Sr", "4d", 0, 0.5, 0.25], ["Cd", "2b", 0, 0, 0.5], ["F", "16m", 0.2429, 0.2429, 0.378]]}}, "values": {"formation_energy_eV_per_atom": -3.787, "energy_above_hull_meV_per_atom": 17, "cohesive_energy_eV_per_atom": 4.91, "band_gap_eV": 5.88, "gap_is_direct": false, "least_direct_gap_eV": 5.95, "density_g_per_cm3": 4.75, "volume_Å3_per_atom": 15.35, "magnetic_order": "none", "dimensions_of_bonding": 3, "is_polar": false, "nearest_neighbours_Å": {"Cd–F": 2.39, "Sr–F": 2.49}, "neighbours": {"Sr1": "8 F at 2.49 Å [SrF₈ cube]", "Sr2": "8 F at 2.49 Å [SrF₈ cube]", "Cd": "8 F at 2.39 Å [CdF₈ cube]", "F": "1 Cd at 2.39 Å and 3 Sr at 2.49 Å"}, "lowest_mixture_of_other_formulas": [{"formula": "SrF2", "space_group": "Fm-3m", "share_of_atoms": 0.75, "formation_energy_eV_per_atom": -4.24, "structure_is_from": "the Materials Project"}, {"formula": "CdF2", "space_group": "Fm-3m", "share_of_atoms": 0.25, "formation_energy_eV_per_atom": -2.495, "structure_is_from": "the Materials Project"}], "energy_above_that_mixture_meV_per_atom": 17}, "notes_on_the_results": {"notes": ["Through its 8 F, each Sr shares edges with 8 Sr and 4 Cd. Through its 8 F, Cd shares edges with 12 Sr.", "The relaxed crystal is itself among the listed phases, one from Alexandria.", "No moments survive from a start with parallel spins.", "The band gap is indirect, from a point near k = (0, 0, 0.61) to Γ. The least direct gap lies at Γ. Here k is in the reciprocal axes of the conventional cell."]}, "run_times": {"relaxation_and_ground_state": ["The learned potential PET-MAD, first guess at the structure, which DFT may not use (12 atoms): 7 s on 4 vCPUs (AMD EPYC).", "r²SCAN single point, 2 runs (12 atoms): 12 s (200 k-points) and 16 s (75 k-points, spin-polarised) on 4 vCPUs (Intel Xeon).", "r²SCAN relaxation (12 atoms, 75 k-points, 4 steps): 11 s on 4 vCPUs (Intel Xeon).", "r²SCAN single point with band energies, 2 runs (12 atoms, 75 k-points): 13 s (bands at 38 k-points) and 13 s (bands at 26 k-points) on 4 vCPUs (Intel Xeon).", "Together these used 4.8 vCPU-minutes."]}}